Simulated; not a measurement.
{"property": "capture of carriers at a defect's level", "host": "4H-SiC", "formula": "SiC", "space_group": "P6_3mc", "defect": "F on a site of C", "symbol": "F_C", "level": "(0/-1)", "lies_on": "the hexagonal site of C", "method": "Every value is calculated by DFT, and not measured, in our plane-wave PAW DFT code. Each is under its method's name: the screened hybrid HSE06; DD-r²SCAN, which is r²SCAN with a share of 1/ε∞ = 0.151 of unscreened exact exchange; the middle-range hybrid HISS; or plain r²SCAN, whose gap is too narrow. The cell has 160 sites, on r²SCAN's lattice, with a shifted 2×2×2 k-mesh and smooth cutoffs centred on 510 eV (HSE06 and HISS) and 570 eV (DD-r²SCAN and r²SCAN). Each charge's start came from a search of many sites, shapes and spins in r²SCAN and HSE06, on an earlier build. HSE06 relaxed those starts. To find two states that a downhill path joins, one charge's structure is then given the other charge and relaxed. Each method relaxed both states at those spins, and followed each along the line through the minima, with closed shells kept unpolarised. Lower electronic states were searched for at both minima's structures, and not at the other points. The points take a looser SCF tolerance than the default, which moved a test's energy by under 0.2 meV. Where the carrier leaves its orbital on the defect, the difference of the two curves is extended as a straight line. Levels have Kumagai and Oba's correction (Phys. Rev. B 89, 195205), and count from that method's own band edges. The ions beyond the cell are added, as a second vibration that a point charge displaces, to the relaxation energies, Huang–Rhys factors, light, barriers and cross-sections. Cross-sections follow Alkauskas, Yan and Van de Walle (Phys. Rev. B 90, 075202), on each method's anharmonic curves. All take HSE06's electron–phonon coupling with the bands within 26 meV of the edge, uncorrected for the cell's charge, and a point charge's Sommerfeld factor at HSE06's harmonic mean mass. That analysis is by our own code. There is no spin–orbit coupling, dispersion term, vibrational entropy or narrowing of the gap by vibrations.", "lab_check": {"result": "This kind missed most of the marks that were set before it was compared with measurements. Only its levels passed. The figures are HSE06's, mostly for Si, Ge and GaN, and no gate oxide or silicon nitride was checked.", "levels": "Passed in HSE06 and DD-r²SCAN, and missed in the other two. 55 of 57 were found, and missed by 0.13 eV on average (10% of the gap), and by up to 0.67. DD-r²SCAN's missed by 0.13, HISS's by 0.18 and r²SCAN's by 0.28. Differences within a host missed by 0.14 eV, which is 90% of their mean size, though those over 0.2 eV had the right sign in 93% of pairs. The only three in oxides (Ga₂O₃ and ZnO) were all about 0.4 eV too shallow (34 to 71% of their depth). HSE06's gaps of GaN and AlN are 8% too narrow, and the other hybrids' 5 to 16% too wide. Oxides' gaps may be further off.", "relaxation_energies": "Missed. 20 were too large by 0.17 eV on average (53% of the measured mean), as an offset and not a factor, and the other hybrids' were larger still. In GaN about 0.07 eV of that comes from how the measured ones are defined. Changes within a host were good to 28%, and those over 0.1 eV had the right sign in 96% of pairs. Ten phonon energies were 37% too low, largely as they leave out the ions beyond the cell.", "light": "Missed. All 16 energies were too low, by 0.45 eV on average (17%; DD-r²SCAN's missed by 12% and HISS's by 11%) and by up to 1.3 in ZnO, though changes over 0.2 eV within a host all had the right sign. Ten widths in GaN were within 11% on average, but their order was unreliable.", "cross_sections": "Missed badly. 30 of 44 got a value. The 16 that release under three times their relaxation energy were off by a median factor of 10, and by up to 10⁵. The other 14 were off by a median factor of about 6,000, and by up to 10¹⁰ or more, nearly all too low, as were all 7 at attractive centres.", "barriers": "Missed. The cross-sections' own had a value for only 11, which missed by 0.02 eV on average, or as much as their size. Of the 16 classical barriers on the curves, 8 were under 0.1 eV, and the rest were 0.12 to 2.3 eV. So a high barrier or a small cross-section here doesn't show that the real capture is slow."}, "known_error": "A random sample, of 69 levels of 25 defects, was repeated in HSE06 in a cell about twice as large, at one k-point. In gaps over 2 eV the levels moved by 0.3% of the gap on average, the relaxation energies by 1.5% of their mean and the barriers by 5% of theirs. In narrower gaps those were 1.3%, 7% and 27%, the last mostly in a few cases. Cross-sections typically moved under twofold, but at worst by over 10⁵ (in Ge). By the later, fuller set of those repeats, about one in nine distances between the minima, and one in seven Huang–Rhys factors, moved by 10% or more. Searching 26 crossings in all coordinates changed their barriers by about 20% of their mean, and lowered 5 by over 0.1 eV. In a small cell, VASP's HSE06 repeated 172 sums of the two relaxation energies to 0.3% of their mean in the wider gaps, and to 0.5% in the narrower. In one more it ended in another electronic state, and was 55% higher. A barrier that rests on an extended curve is rough. Searching 61 defects again, with three times the random moves, found a lower state at 7 of their 183 stable charges (4%).", "definitions": "Q is the mass-weighted distance along the straight line from the higher charge's minimum (x = 0) to the lower's (x = 1). A charge's relaxation energy is its energy at the other's structure above its own minimum. Its phonon energy is from the cell's curvature along Q about that minimum, and its Huang–Rhys factor counts the phonons in its relaxation. A barrier on the curves is the least classical energy at which the two states meet, with the carrier at its band's edge. Tunnelling or a crossing off the line can make a real activation energy far lower, and a repulsive centre's field adds to it. Marcus's is (released − λ)²/4λ, for the mean relaxation energy λ, where the two are within twofold. A capture is inverted if it releases more than the final charge's relaxation energy. Light's energies are vertical ones, between the level and that band's edge. They're given where they lie in the gap and both charges keep the carrier on the defect, and don't show that it glows. A width is at half height, for a Gaussian. It takes one vibration along the line for all those in the cell, and so is narrower than they would give wherever soft and stiff ones both take part. A cross-section is for direct capture by many phonons alone, into one final structure, and is the coefficient over √(3kT/m), with the density-of-states mass. It leaves out capture through excited or hydrogen-like states, other vibrations, Auger capture and light, so a real one can be far larger. The carrier is taken to be in its band, though many oxides trap holes by themselves. A host's atom between the sites, with an empty site beside it, has sometimes just swung aside by about 1 Å, with its bonds whole. A small v is a vacancy.", "notes_with_values_in_HSE06_unless_they_name_another_method": ["Some of these results are doubtful; see the notes after them."], "band_gap_eV": {"HSE06": 3.14, "DD-r²SCAN": 3.5, "HISS": 3.68, "r²SCAN": 2.61}, "level_above_valence_band_eV": {"HSE06": 2.93, "DD-r²SCAN": 3.11, "HISS": 3.35, "r²SCAN": 2.52}, "distance_between_the_minima_u½Å": {"HSE06": 1.1, "DD-r²SCAN": 1.08, "HISS": 1.11, "r²SCAN": 1.06}, "longest_move_of_an_atom_Å": {"HSE06": 0.15, "DD-r²SCAN": 0.14, "HISS": 0.14, "r²SCAN": 0.14}, "part_of_each_relaxation_energy_from_ions_beyond_the_cell_eV": 0.09, "states": [{"charge": 0, "net_spin_μB": 1, "structure_in_HSE06": "One F lies 0.76 Å from a 4-fold site of C, with 1 Si at 1.64 Å.", "relaxation_energy_eV": {"HSE06": 0.52, "DD-r²SCAN": 0.56, "HISS": 0.61, "r²SCAN": 0.49}, "phonon_energy_meV": {"HSE06": 50, "DD-r²SCAN": 54, "HISS": 55, "r²SCAN": 51}, "Huang_Rhys_factor": {"HSE06": 9.4, "DD-r²SCAN": 9.4, "HISS": 10.0, "r²SCAN": 8.7}}, {"charge": -1, "net_spin_μB": 0, "structure_in_HSE06": "One F lies 0.75 Å from a 4-fold site of C, with 1 Si at 1.62 Å. Of the host's other atoms, these have drawn together: Si–Si from 3.08 to 2.50 Å, Si–Si from 3.08 to 2.51 Å and Si–Si from 3.08 to 2.52 Å.", "relaxation_energy_eV": {"HSE06": 0.39, "DD-r²SCAN": 0.43, "HISS": 0.47, "r²SCAN": 0.36}, "phonon_energy_meV": {"HSE06": 53, "DD-r²SCAN": 57, "HISS": 58, "r²SCAN": 52}, "Huang_Rhys_factor": {"HSE06": 6.4, "DD-r²SCAN": 6.8, "HISS": 7.2, "r²SCAN": 5.9}}], "electron_capture": {"reaction": "F_C(0) + e⁻ → F_C(-1)", "centre": "neutral", "energy_released_eV": {"HSE06": 0.21, "DD-r²SCAN": 0.39, "HISS": 0.33, "r²SCAN": 0.09}, "barrier_on_the_curves_eV": {"HSE06": 0.03, "DD-r²SCAN": 0.0, "HISS": 0.01, "r²SCAN": 0.06}, "Marcus's_barrier_eV": {"HSE06": 0.03, "DD-r²SCAN": 0.01, "HISS": 0.02, "r²SCAN": 0.07}, "absorbed_light_that_frees_the_carrier_eV": {"HSE06": 0.73, "DD-r²SCAN": 0.95, "HISS": 0.95, "r²SCAN": 0.58}, "direct_multiphonon_cross_section_at_300_K_cm²": {"HSE06": 1.6e-14, "DD-r²SCAN": 4e-14, "HISS": 2.6e-14, "r²SCAN": 3.4e-15}, "its_range_among_the_hybrids_in_decades": 0.4, "in_HSE06": {"coupling_eV_per_u½Å": 0.13, "coupling_taken_at": "F_C(-1)", "Sommerfeld_factor_at_300_K": 1.0, "coefficient_at_300_K_cm³_per_s": 3.1e-07, "cross_section_cm²": {"150 K": 2.3e-14, "450 K": 1.2e-14}, "its_activation_energy_near_300_K_eV": -0.02}}, "hole_capture": {"reaction": "F_C(-1) + h⁺ → F_C(0)", "centre": "attractive", "energy_released_eV": {"HSE06": 2.93, "DD-r²SCAN": 3.11, "HISS": 3.35, "r²SCAN": 2.52}, "barrier_rests_on_an_extended_curve_in": "HSE06, DD-r²SCAN, HISS and r²SCAN", "barrier_on_the_curves_eV": {"HSE06": "over 2.5", "DD-r²SCAN": "over 2.5", "HISS": "over 2.5"}, "Marcus's_barrier_eV": {"HSE06": "over 2.5", "DD-r²SCAN": "over 2.5", "HISS": "over 2.5", "r²SCAN": "over 2.5"}, "emitted_light_eV": {"HSE06": 2.41, "DD-r²SCAN": 2.55, "HISS": 2.74, "r²SCAN": 2.03}, "its_width_at_0_K_eV": {"HSE06": 0.46, "DD-r²SCAN": 0.49, "HISS": 0.51, "r²SCAN": 0.45}, "doubts_on_the_cross_section": "In HSE06 the capture releases over three times its relaxation energy, where one vibration gives far too little, and other routes usually take over. An attractive centre often captures much faster through its hydrogen-like states.", "direct_multiphonon_cross_section_at_300_K_cm²": {"HSE06": "under 1e-24", "DD-r²SCAN": "under 1e-24", "HISS": "under 1e-24", "r²SCAN": "under 1e-24"}, "in_HSE06": {"coupling_eV_per_u½Å": 0.0031, "coupling_taken_at": "F_C(0)", "Sommerfeld_factor_at_300_K": 13.0}}, "agreement_between_methods": {"the_level_lies": {"in the gap's upper half": "HSE06, DD-r²SCAN, HISS and r²SCAN"}, "the_lower_barrier_on_the_curves_is": {"the electron's": "HSE06, DD-r²SCAN, HISS and r²SCAN"}, "the_electron's_capture_is": {"not inverted": "HSE06, DD-r²SCAN, HISS and r²SCAN"}, "the_hole's_capture_is": {"inverted": "HSE06, DD-r²SCAN, HISS and r²SCAN"}, "range_of_λ_among_the_hybrids_as_percent_of_its_mean": 17}, "atoms_in_HSE06": {"orbital_that_takes_the_carrier": "By Löwdin's projections at x = 0.5 and one k-point, which can make like atoms differ, it has 35% on Si2 (mostly p), and 16% on the half of the atoms that is furthest from the defect.", "bonds_and_near_distances_that_change_most_Å_from_0_to_-1": ["Si6–Si2 2.673 → 2.500", "Si5–Si2 2.678 → 2.508", "Si4–Si2 2.681 → 2.516", "Si6–C3 1.894 → 1.943", "C2–Si5 1.894 → 1.941", "Si4–C1 1.884 → 1.929"], "columns": "atom | place at x = 0, in Å from the defect's middle | move to x = 1, in Å | moments at x = 0 and 1, in μB | Bader charges likewise", "nearest_atoms": ["F1 | 0.00 0.00 0.00 | 0.01 0.00 0.05 | 0.01 0.00 | -0.97 -0.96", "Si1 | -0.02 1.36 0.92 | 0.00 0.01 0.01 | 0.00 0.00 | 2.98 2.98", "Si2 | -0.03 -0.69 -2.17 | 0.00 -0.01 -0.15 | 0.26 0.00 | 2.47 1.98", "Si3 | 1.36 -1.74 0.97 | -0.02 0.00 -0.01 | 0.01 0.00 | 2.17 2.17", "Si4 | -0.03 1.07 -4.19 | 0.00 -0.06 0.03 | 0.06 0.00 | 2.85 2.83", "Si5 | 1.50 -1.60 -4.17 | -0.05 0.03 0.02 | 0.07 0.00 | 2.84 2.81", "Si6 | -1.55 -1.60 -4.17 | 0.05 0.03 0.03 | 0.07 0.00 | 2.84 2.81", "C1 | -0.03 2.86 -4.79 | 0.00 -0.02 0.01 | 0.01 0.00 | -2.86 -2.86", "C2 | 3.05 -2.49 -4.78 | -0.01 0.01 0.00 | 0.02 0.00 | -2.85 -2.85", "C3 | -3.11 -2.49 -4.78 | 0.01 0.01 0.00 | 0.02 0.00 | -2.86 -2.85"]}, "curves_in_HSE06": {"columns": "x | Q in u½Å | the cell's energy in eV above its own minimum, of F_C(0) | of F_C(-1). Brackets mark a point that the curve leaves out, as one charge's electrons are changing their state there or before it, and a dash one that wasn't obtained.", "points": ["-3.03 | -3.34 | 2.763 | –", "-2.27 | -2.50 | 1.427 | –", "-1.39 | -1.53 | 0.559 | (1.174)", "-0.60 | -0.66 | 0.117 | 0.635", "0.00 | 0.00 | 0.000 | 0.300", "0.25 | 0.28 | 0.024 | 0.183", "0.50 | 0.55 | 0.099 | 0.088", "0.75 | 0.83 | 0.233 | 0.024", "1.00 | 1.10 | 0.431 | 0.000", "1.62 | 1.78 | 1.229 | 0.185", "2.08 | 2.29 | 2.156 | 0.635", "2.55 | 2.81 | (3.375) | 1.427", "3.01 | 3.32 | (4.746) | 2.625"]}, "host_crystal": {"primitive_cell_Å": ["3.0779 0.0000 0.0000", "-1.5390 2.6655 0.0000", "0.0000 0.0000 10.0772"], "supercell_matrix": [[0, 4, 0], [2, -1, -1], [-5, -2, 0]], "nearest_image_Å": 12.3, "means_over_directions_in_r²SCAN": {"optical_permittivity": 6.64, "static_permittivity": 10.0, "mean_longitudinal_optical_phonon_meV": 121}, "masses_of_one_band_and_valley_in_HSE06": {"electron": {"density_of_states": 0.35, "harmonic_mean": 0.34}, "hole": {"density_of_states": 1.6, "harmonic_mean": 0.68}}}, "notes_on_the_results": {"notes_with_values_in_HSE06_unless_they_name_another_method": ["This F_C(0) lies 0.09 eV above the lowest that was found at that charge, which lies on the quasi-cubic site of C. The level between the two charges' lowest states, which needs a change of site, is at 3.02 eV from the valence band's edge."]}, "run_times": ["HSE06 relaxation and search for lower electronic states in our DFT code, 4 runs (160 atoms): 26 to 34 s each on one H100.", "HSE06 in our DFT code: both charges' relaxations, the points of both curves, and the searches for lower electronic states (160 atoms): 197 s on one H100.", "HSE06 relaxation of the perfect supercell, and band edges in the primitive cell, in our DFT code (160 atoms): 17 s on one H200.", "HSE06 electron–phonon couplings with the band edges in our DFT code (160 atoms): 148 s on one H100.", "DD-r²SCAN in our DFT code: both charges' relaxations, the points of both curves, and the searches for lower electronic states (160 atoms): 282 s on one H100.", "DD-r²SCAN relaxation of the perfect supercell, and band edges in the primitive cell, in our DFT code (160 atoms): 17 s on one H200.", "HISS in our DFT code: both charges' relaxations, the points of both curves, and the searches for lower electronic states (160 atoms): 300 s on one H100.", "HISS relaxation of the perfect supercell, and band edges in the primitive cell, in our DFT code (160 atoms): 24 s on one H200.", "r²SCAN in our DFT code: both charges' relaxations, the points of both curves, and the searches for lower electronic states (160 atoms): 2,946 s on 32 vCPUs (Intel Xeon).", "r²SCAN relaxation of the perfect supercell, and band edges in the primitive cell, in our DFT code (160 atoms): 28 s on 32 vCPUs (AMD EPYC)."]}